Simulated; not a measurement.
{"formula": "GeTe", "space_group": "Fm-3m", "property": "relaxed structure and ground state", "method": {"name": "PBEsol", "program": "dft", "in_general": "The crystal is relaxed with density functional theory in a plane-wave PAW code, using PBEsol, a GGA functional, with spin. DFT starts from a learned potential's guess (PET-MAD or PET-OMat) where that lies near the starting structure, and from the starting structure too where the guess goes far. A few collinear magnetic orders are tried wherever a moment survives, and the relaxation keeps the starting symmetry unless such an order lowers it. All this is at 0 K, for perfectly ordered crystals, without zero-point energy, spin–orbit coupling, a Hubbard U or long-range dispersion forces.", "caveats": ["Spin–orbit coupling, which is left out, may narrow or close this gap. In our tests on 257 tellurides, pooled over methods from PBE and r²SCAN to hybrids and G₀W₀, it took 0.2 eV off the gap in the median, and up to 0.6.", "At room temperature the crystal is rhombohedral, so a measurement may be of that form and not of this one."]}, "values": {"volume_Å3_per_atom": 25.76, "density_g_per_cm3": 6.45, "formation_energy_eV_per_atom": -0.089, "band_gap_eV": 0.2, "least_direct_gap_eV": 0.2, "magnetic_order": "none"}, "structure": {"cell": {"a": 5.907}, "sites": [["Ge", "4a", 0, 0, 0], ["Te", "4b", 0.5, 0.5, 0.5]], "relaxed_in": "PBEsol", "starting_structure": "a calculated one from the Materials Project", "before_relaxation": {"space_group": "Fm-3m", "cell": {"a": 6.009}, "sites": [["Ge", "4a", 0, 0, 0], ["Te", "4b", 0.5, 0.5, 0.5]]}}, "notes_on_the_results": {"notes": ["Relaxed GeTe: space group Fm-3m, 2 atoms in the primitive cell, 25.76 Å³ per atom, 6.45 g/cm³", "Neighbours: Ge has 6 Te at 2.95 Å [GeTe₆ octahedron]. Te has 6 Ge at 2.95 Å.", "Formation energy: −0.089 eV per atom, from Ge (space group Fd-3m) and trigonal Te (space group P3_121).", "Magnetism: no moments survive from a start with parallel spins.", "Band gap (PBEsol): 0.20 eV, direct, at L. Spin–orbit coupling, which is left out, may narrow or close this gap. In our tests on 257 tellurides, pooled over methods from PBE and r²SCAN to hybrids and G₀W₀, it took 0.2 eV off the gap in the median, and up to 0.6."]}, "run_times": {"this_calculation": ["PBEsol single point, 2 runs (2 atoms): 1 s (9×9×9 k-mesh) and 3 s (6×6×6 k-mesh, spin-polarised) on 4 vCPUs (Intel Xeon).", "PBEsol relaxation (2 atoms, 7×7×7 k-mesh, 5 steps): 5 s on 4 vCPUs (Intel Xeon).", "PBEsol single point with band energies, 4 runs (2 atoms, 432 k-points): from 1 s (bands at 34 k-points) to 2 s (bands at 18 k-points) on 4 vCPUs, summing to 6 s.", "Together these used 60 vCPU-seconds."]}}